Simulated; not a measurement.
{"formula": "C2H8CaO6P2", "space_group": "C2/c", "property": "effective masses", "method": {"name": "r²SCAN+rVV10 without spin–orbit coupling or phonons, as the bare bands' conductivity masses, averaged over each edge's carriers at 300 K", "program": "The DFT code and BoltzTraP2 26.3.1", "known_error": "We have no test on bands as narrow as its holes', whose masses depend strongly on the functional, and whose real carriers often hop as small polarons, while in our tests the electrons' masses of 12 semiconductors were 8% off HSE06's."}, "notes": ["The layers lie in the bc plane.", "A carrier's mass is the harmonic mean over directions.", "The distance to the next band is the least at one k-point, among the states within 0.1 eV of the edge.", "Values are capped at 50 mₑ. A heavier mass is only rough, and the interpolation's noise can make it far too light.", "Coordinates of k are in the reciprocal axes of the conventional cell.", "The remaining notes are on the crystal's structure and ground state.", "The gap in r²SCAN+rVV10 is typically 20 to 30% too narrow, by our tests."], "structure": {"cell": {"a": 19.898, "b": 5.556, "c": 7.246, "beta": 108.25}, "sites": [["Ca", "4e", 0, 0.127, 0.25], ["H", "8f", 0.1021, 0.2922, 0.6336], ["H", "8f", 0.1797, 0.3183, 0.2742], ["H", "8f", 0.1986, 0.0864, 0.1309], ["H", "8f", 0.2269, 0.3851, 0.1071], ["C", "8f", 0.1851, 0.2763, 0.1327], ["P", "8f", 0.103, 0.3263, 0.9459], ["O", "8f", 0.0448, 0.1809, 0.9861], ["O", "8f", 0.0875, 0.4057, 0.4186], ["O", "8f", 0.1172, 0.2087, 0.7627]], "relaxed_in": "r²SCAN+rVV10", "starting_structure": "a calculated one from the Materials Project"}, "values": {"electron_mass_mₑ": 0.59, "electron_masses_by_direction_mₑ": {"along b": 0.56, "at 3° from c": 0.58, "at 3° from the normal to the bc plane": 0.64}, "electron_mass_within_layers_mₑ": 0.57, "electron_density_of_states_mass_mₑ": 0.58, "effective_density_of_conduction_states_at_300_K_per_cm3": 1.1e+19, "conduction_bottom_at": "Γ", "distance_to_the_next_conduction_band_eV": 1.02, "hole_mass_mₑ": 5.1, "hole_masses_by_direction_mₑ": {"along c": 2.6, "along b": 5.1, "normal to the bc plane": "over 50"}, "hole_mass_within_layers_mₑ": 3.4, "hole_density_of_states_mass_mₑ": 6.0, "effective_density_of_valence_states_at_300_K_per_cm3": 3.7e+20, "valence_top_at": "zone-boundary point k = (0.5, 0.5, 0)", "distance_to_the_next_valence_band_eV": 0.1}, "ground_state": {"method": "r²SCAN+rVV10", "program": "dft", "energy_above_hull_meV_per_atom": 22, "magnetic_order": "none"}, "notes_on_the_results": {"notes": ["Holes, whose edge lies at the zone-boundary point k = (0.5, 0.5, 0): 2.57 mₑ along c, 5.13 along b and 340 normal to the bc plane, with a harmonic mean of 5.11. Within the layers the mass runs from 2.57 mₑ along c to 5.13 along b, with a harmonic mean of 3.43. Their density-of-states mass, with all bands and valleys, is 6.01 mₑ. At the edge's own wavevector, the next band lies 0.26 eV lower. Among the states within 0.1 eV of the edge, that vertical distance falls to about 0.10 eV."]}, "run_times": {"this_property": ["r²SCAN+rVV10 single point with band energies, 6 runs (38 atoms, 24 k-points): from 7 s (bands at 1 k-point) to 56 s (bands at 320 k-points) on 16 vCPUs (AMD EPYC), summing to 2.8 min.", "BoltzTraP2, band interpolation and Boltzmann transport (38 atoms, 6 bands, 437 irreducible k-points): 6 s on 4 vCPUs (AMD EPYC).", "Together these used 44 vCPU-minutes."]}}